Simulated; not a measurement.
{"formula": "AlMoSbO6", "space_group": "P-31c", "property": "effective masses", "method": {"name": "r²SCAN without spin–orbit coupling or phonons, as the bare bands' conductivity masses, averaged over each edge's carriers at 300 K", "program": "The DFT code and BoltzTraP2 26.3.1"}, "notes": ["A carrier's mass is the harmonic mean over directions.", "The distance to the next band is the least at one k-point, among the states within 0.1 eV of the edge.", "The masses are averaged over magnetic domains.", "Spin–orbit coupling on its heavy atoms can change the masses markedly.", "The moments are held in their order, which a real crystal may have lost at 300 K. Another order, even of nearly the same energy, can halve or double a heavy mass.", "The magnetic cell is 4 times as large as the crystal's primitive cell. That folds the bands, so the next band can be the same one, brought from another wavevector.", "The remaining notes are on the crystal's structure and ground state.", "r²SCAN can choose the wrong magnetic order, or give one to a crystal that really has none."], "caution": "Some of these results are doubtful; see the notes after them.", "structure": {"cell": {"a": 4.972, "c": 8.845}, "sites": [["Al", "2c", "1/3", "2/3", 0.25], ["Mo", "2b", 0, 0, 0], ["Sb", "2d", "2/3", "1/3", 0.25], ["O", "12i", 0.0131, 0.3458, 0.1324]], "relaxed_in": "r²SCAN", "starting_structure": "a calculated one from the Alexandria database"}, "values": {"electron_mass_mₑ": 9.9, "electron_masses_by_direction_mₑ": {"in the ab plane": 14, "along c": 6.2}, "electron_density_of_states_mass_mₑ": 14, "effective_density_of_conduction_states_at_300_K_per_cm3": 1.3e+21, "distance_to_the_next_conduction_band_of_its_spin_eV": 0.0, "hole_mass_mₑ": 10, "hole_masses_by_direction_mₑ": {"in the ab plane": 10, "along c": 11}, "hole_density_of_states_mass_mₑ": 10, "effective_density_of_valence_states_at_300_K_per_cm3": 8.1e+20, "distance_to_the_next_valence_band_of_its_spin_eV": 0.0}, "ground_state": {"method": "r²SCAN", "program": "dft", "energy_above_hull_meV_per_atom": 127, "magnetic_order": "antiferromagnetic"}, "notes_on_the_results": {"notes": ["The gap of these bands, 0.56 eV, is well under HSE06's, 1.91, but HSE06 can overstate the gaps of such compounds, so either may be the nearer.", "The real crystal may be a metal, without these band edges.", "The remaining notes are on the crystal's structure and ground state.", "In rougher runs, whose k-points may differ, another magnetic order lies only 3.1 meV per Mo above the one that is given, and has a gap in r²SCAN that is about 0.3 eV narrower.", "Without a U, the gap in r²SCAN of a compound with moments on an open d shell can be several times too narrow."], "on_the_method": {"known_error": "We have no test on magnets or on bands as narrow as its electrons' and holes', whose masses depend strongly on the functional, and whose real carriers often hop as small polarons."}}, "run_times": {"this_property": ["r²SCAN single point with band energies, 8 runs (72 atoms, 96 k-points, spin-polarised): from 66 s (bands at 2 k-points) to 6.8 min (bands at 255 k-points) on 16 vCPUs (AMD EPYC), summing to 37 min.", "BoltzTraP2, band interpolation and Boltzmann transport (72 atoms, 24 bands, 444 irreducible k-points): 6 s on 4 vCPUs (AMD EPYC).", "Together these used 9.8 vCPU-hours."]}}